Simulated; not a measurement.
{"formula": "Co2Al", "space_group": "P-3m1", "property": "magnetic moments under pressure", "method": {"name": "r²SCAN, from cells of slightly less and more volume with the shape and atoms relaxed, at 0 K", "program": "dft", "known_error": "In our tests of r²SCAN on three strongly magnetic metals, the net moment's fall with pressure was within 12% of the measured one in two of them, but three times too small in YFe₂, and in 29 crystals whose d ln m/d ln V was 1 or more, another meta-GGA found no magnetic order in half, and typically differed by a factor of two in the rest."}, "notes": ["The remaining notes are on the crystal's structure and ground state.", "r²SCAN puts the magnetic metals Cr, Fe and Co too low in energy beside many of their compounds, so one that has been made can seem unstable, most of all where that element is among its competing phases.", "r²SCAN can give a metal moments that are too large, or that the real one lacks, and can choose the wrong order."], "structure": {"cell": {"a": 4.017, "c": 4.918}, "sites": [["Co", "1a", 0, 0, 0], ["Co", "1b", 0, 0, 0.5], ["Co", "2d", "1/3", "2/3", 0.1585], ["Al", "2d", "1/3", "2/3", 0.6653]], "relaxed_in": "r²SCAN", "starting_structure": "a calculated one from the Alexandria database"}, "values": {"log_moment_slope_with_log_volume": 0.88, "hydrostatic_bulk_modulus_GPa": 174}, "ground_state": {"method": "r²SCAN", "program": "dft", "energy_above_hull_meV_per_atom": 36, "magnetic_order": "ferromagnetic"}, "notes_on_the_results": {"notes": ["With 2% less and more volume (steps of 0.02 in ln V), and the shape and atoms relaxed, in the same magnetic order, the pressure changes by +3.62 and −3.35 GPa, which is a bulk modulus of 174 GPa. Each 1% of volume changes a by 0.32% and c by 0.36%.", "The integral of the spin density's size, which is 1.16 μB per atom, changes by −1.83% when squeezed and by +1.69% when stretched, so d ln m/d ln V is 0.88. The net moment changes by −0.056 and +0.049 μB per formula unit."]}, "run_times": {"this_property": ["r²SCAN relaxation in a fixed cell, 5 runs (6 atoms, 1,152 k-points, spin-polarised): from 9 s (2 steps) to 13 s (3 steps) on 16 vCPUs (AMD EPYC), summing to 55 s."]}}